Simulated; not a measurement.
{"formula": "Cs2KAgF6", "space_group": "Fm-3m", "property": "magnetic ground state among collinear orders", "method": {"name": "r²SCAN", "program": "our DFT code", "known_error": "On insulators without a U in our tests, it told rightly whether a magnet has a net moment or is an antiferromagnet in 124 of 135, missed measured ordered moments by 0.4 μB on average, and gave an order to 9 of 22 that really have none. Its competing phases and elements may have used one too. Put on one zero, their energies agreed within 0.13 meV per atom in nine of ten, but about one magnetic run in fifty ended in another state."}, "notes": ["The moments are spins alone, and a site's is that within a sphere whose radius is about 0.4 of its atom's shortest bond."], "caution": "Some of these results are doubtful; see the notes after them.", "values": {"magnetic_order": "antiferromagnetic", "kind_of_order_is_decided_in_this_method": true, "net_moment_μB_per_formula_unit": 0.0, "site_moments_μB": {"Ag": [0.96, -0.96], "F": [0.17, -0.17]}, "list_of_orders": [{"order": "the ground state's order (spins opposed in half of the Ag–Ag pairs at 6.51 Å)", "energy_meV_per_magnetic_atom": -2.5}, {"order": "spins opposed in 2/3 of the Ag–Ag pairs at 6.51 Å", "energy_meV_per_magnetic_atom": -0.3}, {"order": "parallel spins", "energy_meV_per_magnetic_atom": 0}, {"order": "no moments", "energy_meV_per_magnetic_atom": 724}]}, "structure": {"cell": {"a": 9.211}, "sites": [["Cs", "8c", 0.25, 0.25, 0.25], ["K", "4a", 0, 0, 0], ["Ag", "4b", 0.5, 0.5, 0.5], ["F", "24e", 0.2745, 0, 0]], "relaxed_in": "r²SCAN", "starting_structure": "a measured one from the Crystallography Open Database"}, "ground_state": {"method": "r²SCAN", "program": "our DFT code", "energy_above_hull_meV_per_atom": 0}, "repeats": [{"of": "relaxation and ground state", "report": ["VASP relaxed Cs₂KAgF₆ again in r²SCAN, from our DFT code's structure but with its own starting spins, with VASP's own PAW files and energies of the elements. Our DFT code's values are in brackets.", "It has space group Fm-3m, with a = 9.207 Å (9.211 Å), and no atom shifted by more than 0.002 Å within the cell.", "Formation energy: −2.384 eV per atom (−2.373).", "Volume: 19.51 Å³ per atom (19.54).", "Gap: 1.36 eV (1.54).", "Net moment: 2.00 μB per formula unit (0.00).", "Largest site moment: 0.96 μB (0.96).", "Magnetism: undecided, since the lowest states are too close to rank with confidence. One has opposed spins and no net moment, and the results here are for another, which is ferromagnetic, with a net moment of 2.00 μB per formula unit (μ₀M = 0.119 T). The moments within atomic spheres, whose radii are about 0.4 of each atom's shortest bond and so grow with it, are Ag 0.96, F 0.17 μB.", "This is the lowest state found from four collinear starts. On the structure relaxed from parallel spins, rougher runs with fewer k-points give the states these energies in meV per Ag, by the share of Ag–Ag pairs that are opposed: 2/3 at 6.51 Å, −8.7; half at 6.51 Å, −7.2; parallel, 0; no moments, +731. With the full k-points, and relaxed only where that promised a gain, the best other state lies 1.1 meV per Ag higher. In the list, the state at +731 is a metal."], "run_times": {"this_calculation": ["VASP, r²SCAN single point, 7 runs: from 64 s (10 atoms, 4×4×4 k-mesh, light settings) to 10 min (20 atoms, 32 k-points, spin-polarised, light settings) on 4 vCPUs, summing to 32 min.", "VASP, r²SCAN single point, 2 runs (20 atoms, 64 k-points, spin-polarised): 9.1 to 13 min each on 16 vCPUs (Intel Xeon).", "The learned potential PET-OMat, finite-difference Hessian to precondition DFT's relaxation (10 atoms): 9 s on 4 vCPUs (AMD EPYC).", "VASP, r²SCAN relaxation (10 atoms, 3×3×3 k-mesh, spin-polarised, 3 steps): 5.5 min on 4 vCPUs (AMD EPYC).", "VASP, r²SCAN single point with band energies (10 atoms, 128 k-points, bands at 100 k-points, spin-polarised): 16 min on 4 vCPUs (AMD EPYC).", "Together these used 9.4 vCPU-hours."]}}], "notes_on_the_results": {"notes": ["By their coarse meshes of k-points, the list's energies can be several meV off.", "Spins are opposed in half of the Ag–Ag pairs at 6.51 Å and in all at 9.21 Å. The spins form alternating (111) layers, 5.3 Å apart.", "This is the lowest state found from four collinear starts. The list's distances and energies, per Ag, are from rougher runs with fewer k-points, on the structure relaxed from parallel spins. With the full k-points, and relaxed only where that promised a gain, this state lies 2.5 meV per Ag below parallel spins. Relaxing this order promised next to no gain, so its structure is the one to which the parallel start relaxed. In the list, the state at +724 is a metal.", "Without a U, the gap in r²SCAN of a compound with moments on an open d shell can be several times too narrow."]}}